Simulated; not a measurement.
{"formula": "BaSr2MgO", "space_group": "P4/mmm", "property": "relaxed structure and formation energy", "method": {"name": "r²SCAN+rVV10", "program": "dft"}, "notes": ["A learned potential took the relaxation's first steps, and DFT finished it. No distortion of lower symmetry was looked for, except any that an order of spins or orbitals brings, so the crystal may be unstable against one.", "The hull is built from a list of measured and predicted phases of these elements, in the same method. Most of those were relaxed by a learned potential and then loosely by DFT, which in a few left the potential's cell as it was.", "The states at the Fermi level are averaged over about 0.1 eV.", "The formation energy is relative to bcc Ba, fcc Sr (ferromagnetic in r²SCAN+rVV10, unlike the real metal; the moments lower that metal by about 8 meV per Sr atom), hcp Mg and O₂ molecules.", "Our list of phases has no other structure of this formula, so none was compared."], "values": {"formation_energy_eV_per_atom": -1.168, "energy_above_hull_meV_per_atom": 90, "cohesive_energy_eV_per_atom": 3.32, "band_gap_eV": 0.0, "states_at_fermi_level_per_eV_per_atom": 0.58, "unenhanced_sommerfeld_coefficient_mJ_per_K2_per_mol_of_atoms": 1.37, "density_g_per_cm3": 3.77, "volume_Å3_per_atom": 31.05, "magnetic_order": "none", "dimensions_of_bonding": 3, "is_polar": false, "nearest_neighbours_Å": {"Sr–O": 2.59, "Ba–O": 2.89, "Ba–Mg": 3.67}, "neighbours": {"Ba": "2 O at 2.89 Å (180° apart) and 4 Mg at 3.67 Å", "Sr": "2 O at 2.59 Å (180° apart), 4 Sr at 3.67 Å, 4 Ba at 3.88 Å and 4 Mg at 3.88 Å", "Mg": "4 Ba at 3.67 Å and 8 Sr at 3.88 Å [cuboctahedron]", "O": "4 Sr at 2.59 Å and 2 Ba at 2.89 Å [OSr₄Ba₂ octahedron]"}, "lowest_mixture_of_other_formulas": [{"formula": "SrO", "space_group": "Fm-3m", "share_of_atoms": 0.4, "formation_energy_eV_per_atom": -3.043, "structure_is_from": "the Materials Project"}, {"formula": "SrMg2", "space_group": "P6_3/mmc", "share_of_atoms": 0.3, "formation_energy_eV_per_atom": -0.115, "structure_is_from": "the Materials Project"}, {"formula": "Ba13Sr2", "space_group": "P-1", "share_of_atoms": 0.226, "formation_energy_eV_per_atom": -0.021, "structure_is_from": "Alexandria"}, {"formula": "BaSr17", "space_group": "C2/m", "share_of_atoms": 0.074, "formation_energy_eV_per_atom": -0.011, "structure_is_by_analogy": true}], "energy_above_that_mixture_meV_per_atom": 90}, "structure": {"cell": {"a": 5.183, "c": 5.778}, "sites": [["Ba", "1a", 0, 0, 0], ["Sr", "2e", 0, 0.5, 0.5], ["Mg", "1c", 0.5, 0.5, 0], ["O", "1b", 0, 0, 0.5]], "relaxed_in": "r²SCAN+rVV10", "before_relaxation": {"source": "a calculated one from the Alexandria database", "space_group": "P4/mmm", "cell": {"a": 5.217, "c": 5.89}, "sites": [["Ba", "1a", 0, 0, 0], ["Sr", "2e", 0, 0.5, 0.5], ["Mg", "1c", 0.5, 0.5, 0], ["O", "1b", 0, 0, 0.5]]}}, "notes_on_the_results": {"notes": ["No lower state came from starting with parallel or opposed spins. The first, coarse run had moments, which died in the relaxation."], "on_the_method": {"known_error": "On compounds with a large volume per atom in our tests, it missed measured formation enthalpies by 0.06 eV per atom and volumes by 1.7% on average. Its competing phases and elements may have used any of our builds. Put on one zero, their energies agreed within 0.13 meV per atom in nine of ten, but about one magnetic run in fifty ended in another state."}}, "run_times": {"relaxation_and_ground_state": ["The learned potential PET-MAD, first guess at the structure, which DFT may not use (5 atoms): 12 s on 4 vCPUs (AMD EPYC).", "r²SCAN+rVV10 single point, 11 runs: from 6 s (5 atoms, 54 k-points, spin-polarised) to 16 s (10 atoms, 100 k-points, spin-polarised, light settings) on 4 vCPUs (AMD EPYC), summing to 1.9 min.", "r²SCAN+rVV10 relaxation, 2 runs (5 atoms, 250 k-points, spin-polarised, 6 steps): 13 to 14 s each on 16 vCPUs (AMD EPYC).", "r²SCAN+rVV10 single point with band energies (5 atoms, 288 k-points, bands at 153 k-points): 14 s on 4 vCPUs (AMD EPYC).", "Together these used 16 vCPU-minutes."]}}